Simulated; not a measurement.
{"formula": "Sc3InO", "space_group": "Pmmm", "property": "relaxed structure and formation energy", "method": {"name": "r²SCAN", "program": "dft", "known_error": "On compounds other than oxides and halides in our tests, it missed measured formation enthalpies by 0.06 eV per atom and volumes by 1.6% on average. Its competing phases and elements may have used any of our builds. Put on one zero, their energies agreed within 0.13 meV per atom in nine of ten, but about one magnetic run in fifty ended in another state."}, "notes": ["A learned potential took the relaxation's first steps, and DFT finished it. No distortion of lower symmetry was looked for, except any that an order of spins or orbitals brings, so the crystal may be unstable against one.", "The hull is built from a list of measured and predicted phases of these elements, in the same method. Most of those were relaxed by a learned potential and then loosely by DFT, which in a few left the potential's cell as it was.", "In our tests the cohesive energies of 22 transition metals missed by 0.4 eV per atom on average, and a compound carries its elements' errors in proportion.", "The states at the Fermi level are averaged over about 0.1 eV.", "A label such as Sc1 counts that element's sites, in the structure's order.", "The formation energy is relative to hcp Sc (ferromagnetic in r²SCAN, unlike the real metal; the moments lower that metal by about 40 meV per Sc atom), tetragonal In and O₂ molecules."], "caution": "Some of these results are doubtful; see the notes after them.", "values": {"formation_energy_eV_per_atom": -1.54, "energy_above_hull_meV_per_atom": 71, "cohesive_energy_eV_per_atom": 5.0, "band_gap_eV": 0.0, "states_at_fermi_level_per_eV_per_atom": 0.58, "unenhanced_sommerfeld_coefficient_mJ_per_K2_per_mol_of_atoms": 1.36, "density_g_per_cm3": 4.9, "volume_Å3_per_atom": 18.01, "magnetic_order": "none", "dimensions_of_bonding": 3, "is_polar": false, "nearest_neighbours_Å": {"Sc–O": 2.15, "Sc–In": 3.13}, "neighbours": {"Sc1": "2 O at 2.15 Å (180° apart), 10 Sc (8 at 3.12 and 2 at 3.35 Å) and 2 In at 3.13 Å", "Sc2": "2 O at 2.26 Å (96° apart), 8 Sc at 3.03 to 3.35 Å and 4 In at 3.17 Å", "In": "10 Sc (2 at 3.13 and 8 at 3.17 Å) and 2 In at 3.35 Å", "O": "6 Sc (2 at 2.15 and 4 at 2.26 Å) [OSc₆ octahedron, angles 84 to 96°]"}, "lowest_mixture_of_other_formulas": [{"formula": "Sc9In3O2", "space_group": "P-3m1", "share_of_atoms": 0.56, "formation_energy_eV_per_atom": -1.251, "structure_is_from": "Alexandria"}, {"formula": "Sc2In", "space_group": "P6_3/mmc", "share_of_atoms": 0.24, "formation_energy_eV_per_atom": -0.477, "structure_is_from": "the Materials Project"}, {"formula": "Sc2O3", "space_group": "Ia-3", "share_of_atoms": 0.2, "formation_energy_eV_per_atom": -3.857, "structure_is_from": "the Materials Project"}], "energy_above_that_mixture_meV_per_atom": 46}, "structure": {"cell": {"a": 3.352, "b": 4.293, "c": 6.258}, "sites": [["Sc", "1a", 0, 0, 0], ["Sc", "2t", 0.5, 0.5, 0.2419], ["In", "1c", 0, 0, 0.5], ["O", "1e", 0, 0.5, 0]], "relaxed_in": "r²SCAN", "before_relaxation": {"source": "a calculated one from the Alexandria database", "space_group": "Pmmm", "cell": {"a": 3.357, "b": 4.327, "c": 6.301}, "sites": [["Sc", "1a", 0, 0, 0], ["Sc", "2t", 0.5, 0.5, 0.2418], ["In", "1c", 0, 0, 0.5], ["O", "1e", 0, 0.5, 0]]}}, "notes_on_the_results": {"notes": ["The crystal lies 71 meV per atom above another structure of this formula, one from OQMD in space group Pm-3m. That structure has a formation energy of −1.612 eV per atom and 17.4 Å³ per atom, and is listed with 5 atoms in its primitive cell. On its own mesh of k-points, that structure's gap is zero in r²SCAN.", "No lower state came from starting with parallel or opposed spins."]}, "run_times": {"relaxation_and_ground_state": ["The learned potential PET-MAD, first guess at the structure, which DFT may not use (5 atoms): 11 s on 4 vCPUs (Intel Xeon).", "r²SCAN single point, 14 runs: from 5 s (5 atoms, 384 k-points, light settings) to 18 s (10 atoms, 192 k-points, spin-polarised, light settings) on 4 vCPUs, summing to 2.5 min.", "r²SCAN relaxation (5 atoms, 450 k-points, 5 steps): 15 s on 4 vCPUs (Intel Xeon).", "r²SCAN single point with band energies (5 atoms, 490 k-points, bands at 390 k-points): 9 s on 4 vCPUs (AMD EPYC).", "Together these used 12 vCPU-minutes."]}}